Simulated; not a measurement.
{"formula": "MnTa2S5", "space_group": "Cmcm", "property": "magnetic moments under pressure", "method": {"name": "r²SCAN+rVV10, from cells of slightly less and more volume with the shape and atoms relaxed, at 0 K", "program": "dft", "known_error": "In our tests of r²SCAN on three strongly magnetic metals, the net moment's fall with pressure was within 12% of the measured one in two of them, but three times too small in YFe₂, and in 29 crystals whose d ln m/d ln V was 1 or more, another meta-GGA found no magnetic order in half, and typically differed by a factor of two in the rest."}, "notes": ["Its molecules, chains or layers are only weakly bound to one another, so the modulus, and any slope per GPa, is rough.", "The values leave out spin–orbit coupling.", "The remaining notes are on the crystal's structure and ground state.", "r²SCAN+rVV10 can give a metal moments that are too large, or that the real one lacks, and can choose the wrong order."], "caution": "Some of these results are doubtful; see the notes after them.", "structure": {"cell": {"a": 3.416, "b": 12.658, "c": 15.209}, "sites": [["Mn", "4c", 0, 0.1616, 0.25], ["Ta", "8f", 0, 0.2883, 0.6016], ["S", "4c", 0, 0.7854, 0.25], ["S", "8f", 0, 0.0738, 0.12], ["S", "8f", 0, 0.3437, 0.0578]], "relaxed_in": "r²SCAN+rVV10", "starting_structure": "a guess, made by putting other elements into another crystal's structure, and relaxing or resizing it with learned potentials"}, "values": {"log_moment_slope_with_log_volume": 0.6, "hydrostatic_bulk_modulus_GPa": 28.2}, "ground_state": {"method": "r²SCAN+rVV10", "program": "dft", "energy_above_hull_meV_per_atom": 132, "magnetic_order": "antiferromagnetic"}, "notes_on_the_results": {"notes": ["With 2% less and more volume (steps of 0.02 in ln V), and the shape and atoms relaxed, in the same magnetic order, the pressure changes by +0.62 and −0.50 GPa, which is a bulk modulus of 28.2 GPa. Each 1% of volume changes a by 0.13%, b by 0.79% and c by 0.08%.", "The integral of the spin density's size, which is 0.49 μB per atom, changes by −1.30% when squeezed and by +1.11% when stretched, so d ln m/d ln V is 0.60.", "In this method a strain lowers the structure's energy, so it is mechanically unstable, and these results are for it with its symmetry kept.", "The remaining notes are on the crystal's structure and ground state.", "Against the structure on which the magnetic orders were first compared, the lowest one's relaxation shifts atoms by up to 0.11 Å.", "The ground state's bands, in r²SCAN+rVV10, touch or overlap only slightly, and that functional can close a real gap."]}, "run_times": {"this_property": ["r²SCAN+rVV10 relaxation in a fixed cell, 7 runs (32 atoms, 144 k-points, spin-polarised): from 71 s (4 steps) to 2.7 min (5 steps) on 16 vCPUs (AMD EPYC), summing to 14 min."]}}